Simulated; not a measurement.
{"formula": "Ca3VN3", "space_group": "Cmcm", "property": "dielectric response", "method": {"name": "r²SCAN perturbation theory, at 0 K", "program": "dft", "known_error": "In our tests against measurements, in r²SCAN, electronic permittivities over 5, in transition metals' compounds, were typically 16% too high (12 crystals), and static ones under 20 in those compounds were 13% off (10, mostly measured at room temperature)."}, "notes": ["In our tests on crystals that have gaps under 1.5 eV and no Pb or Bi, the electronic permittivity was up to 40% off.", "The indices and the reflectance, at normal incidence, hold well below the gap and above the vibrations, and the polarisability is by Clausius and Mossotti's relation. A single permittivity is a mean over directions, and the single index and the reflectance follow from the mean electronic permittivity. The principal indices are listed lowest first, and the birefringence is their spread.", "Tensors have x along a and y in the plane of a and b, and a Born tensor is that of the atom at its site's listed position, with a row for each direction of the field. An element's sites are numbered in the structure's order.", "The listed frequencies are harmonic, at Γ and transverse, with each degenerate set given once. Stability away from Γ wasn't calculated."], "values": {"static_permittivity": 17.6, "electronic_permittivity": 7.39, "ionic_permittivity": 10.2, "refractive_index": 2.72, "principal_refractive_indices": [2.358, 2.445, 3.261], "birefringence": 0.903, "reflectance_below_the_gap": 0.214, "electronic_polarisability_Å3_per_formula_unit": 18.0, "static_permittivity_tensor": [[18.3, 0, 0], [0, 14.2, 0], [0, 0, 20.3]], "electronic_permittivity_tensor": [[5.98, 0, 0], [0, 5.56, 0], [0, 0, 10.6]], "born_charges_e": [{"site": "Ca1", "mean": 2.7, "tensor": [[2.95, 0, 0], [0, 2.36, 0], [0, 0, 2.8]]}, {"site": "Ca2", "mean": 2.28, "tensor": [[1.94, -0.64, 0], [-0.37, 2.18, 0], [0, 0, 2.73]]}, {"site": "V", "mean": -0.11, "tensor": [[2.56, 0, 0], [0, 1.78, 0], [0, 0, -4.66]]}, {"site": "N1", "mean": -2.45, "tensor": [[-2.29, 0, 0], [0, -4.02, 0], [0, 0, -1.05]]}, {"site": "N2", "mean": -2.36, "tensor": [[-3.54, 0.74, 0], [0.76, -2.24, 0], [0, 0, -1.29]]}], "infrared_active_frequencies_cm-1": [138, 193, 202, 214, 221, 243, 257, 272, 287, 288, 311, 340, 479, 714, 740, 776], "permittivity_that_each_adds": [1.36, 0.01, 0.12, 1.78, 2.03, 2.74, 0.45, 0.02, 0.1, 0.29, 0.21, 0.01, 0.23, 0.44, 0.41, 0.0], "other_optical_frequencies_cm-1": [62, 171, 172, 174, 180, 195, 197, 205, 216, 219, 239, 268, 274, 292, 302, 306, 324, 368, 388, 459, 708, 723, 776], "highest_polar_longitudinal_frequency_cm-1": 827}, "structure": {"cell": {"a": 8.489, "b": 10.33, "c": 5.053}, "sites": [["Ca", "4c", 0, 0.1082, 0.25], ["Ca", "8g", 0.2139, 0.3848, 0.25], ["V", "4c", 0, 0.6973, 0.25], ["N", "4c", 0, 0.8728, 0.25], ["N", "8g", 0.1928, 0.6241, 0.25]], "relaxed_in": "r²SCAN", "starting_structure": "a measured one from the Crystallography Open Database"}, "ground_state": {"method": "r²SCAN", "program": "dft", "energy_above_hull_meV_per_atom": 0, "magnetic_order": "none"}, "notes_on_the_results": {"notes": ["Of the 10.2 that the ions add to the mean permittivity, 2.74 comes from the vibration at 243 cm⁻¹ (kinetic energy 60% V and 36% Ca), 2.03 from that at 221 cm⁻¹ (50% Ca, 27% V and 23% N) and 1.78 from that at 214 cm⁻¹ (63% Ca and 29% N). The lowest vibration that adds 0.1 or more is at 138 cm⁻¹ (85% Ca), and adds 1.36. The polar vibrations' mean frequency, weighted by what each adds and taken over inverse squares, is 217 cm⁻¹.", "The lowest optical vibration's kinetic energy is 82% Ca and 14% N, and the highest one's 99% N.", "The structure's symmetry forbids piezoelectricity.", "The remaining notes are on the crystal's structure and ground state.", "At its size, the gap in r²SCAN is typically 20 to 40% too narrow, by our tests, and can be under half the real one."]}, "run_times": {"this_property": ["r²SCAN DFPT Γ-point phonons, permittivity and Born charges with their ground state (14 atoms, 90 k-points, 768-point k-mesh for the field's response in a reduced basis): 5.9 min on 16 vCPUs (AMD EPYC)."]}}